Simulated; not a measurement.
{"formula": "La2Co2Ni", "space_group": "C2/m", "property": "electric field gradients and quadrupole couplings", "method": {"name": "r²SCAN", "program": "our DFT code", "known_error": "In our tests on 74 crystals, none a known magnet or with a U, 83 quadrupole couplings lay typically 10% from the measured ones, but small ones can be far off, and in four salts with nearly degenerate d orbitals Fe's Mössbauer splittings were mostly 1.6 to 3 times too large."}, "notes": ["The gradients are for atoms at rest. Vzz is the tensor's principal value of largest size. A coupling is the size of eQVzz/h, for the isotope's tabulated quadrupole moment Q (Stone, IAEA, INDC(NDS)-0833, 2021). A site's number counts its element's sites in the structure's order.", "The gradients are those of the magnetic state, whose order, uneven filling of the orbitals or slight distortion can give a site a gradient or an asymmetry that the structure's symmetry forbids. Where it makes a site's atoms differ, the largest is given. An NQR line leaves out the hyperfine field of that order, which would split it.", "The remaining notes are on the crystal's structure and ground state.", "r²SCAN puts the magnetic metals Cr, Fe and Co too low in energy beside many of their compounds, so one that has been made can seem unstable, most of all where that element is among its competing phases.", "r²SCAN can give a metal moments that are too large, or that the real one lacks, and can choose the wrong order."], "caution": "Some of these results are doubtful; see the notes after them.", "structure": {"cell": {"a": 10.149, "b": 4.728, "c": 9.118, "beta": 116.57}, "sites": [["La", "4i", 0.3069, 0, 0.8987], ["La", "4i", 0.3189, 0, 0.4138], ["Co", "8j", 0.0014, 0.2469, 0.2383], ["Ni", "2a", 0, 0, 0], ["Ni", "2c", 0, 0, 0.5]], "relaxed_in": "r²SCAN", "starting_structure": "a calculated one from the Alexandria database"}, "values": {"sites": {"La1": {"Vzz_1e21_V_per_m2": -9.5, "asymmetry": 0.91, "isotope": "139La", "quadrupole_coupling_size_MHz": 47.3, "highest_NQR_line_MHz": 9.25}, "La2": {"Vzz_1e21_V_per_m2": 8.5, "asymmetry": 0.2, "isotope": "139La", "quadrupole_coupling_size_MHz": 42.3, "highest_NQR_line_MHz": 9.03}, "Co": {"Vzz_1e21_V_per_m2": -2.94, "asymmetry": 0.88, "Vzz_axis": "at 79° to its shortest bond (to Co)", "isotope": "59Co", "quadrupole_coupling_size_MHz": 29.9, "highest_NQR_line_MHz": 5.87}, "Ni1": {"Vzz_1e21_V_per_m2": 3.55, "asymmetry": 0.09, "isotope": "61Ni", "quadrupole_coupling_size_MHz": 13.9, "highest_NQR_line_MHz": 6.97}, "Ni2": {"Vzz_1e21_V_per_m2": -7.29, "asymmetry": 0.41, "isotope": "61Ni", "quadrupole_coupling_size_MHz": 28.6, "highest_NQR_line_MHz": 14.7}}}, "ground_state": {"method": "r²SCAN", "program": "our DFT code", "energy_above_hull_meV_per_atom": 68, "magnetic_order": "antiferromagnetic"}, "notes_on_the_results": {"notes": ["By Löwdin's projections, Co's d orbitals hold 7.79 electrons, and dxy + dx²−y² − (dxz + dyz)/2 − dz² is −0.04, with z along the axis of Vzz. These counts move charge from anions to cations, so they compare only between sites with like neighbours, and to about 0.03 electron. A positive imbalance makes Vzz more positive, but uneven p orbitals, which aren't counted, often outweigh it.", "The gradient at Ni1 and Ni2 is less sure than the known error says. In our repeats of gradients over 0.3 × 10²¹ V/m² that passed our other checks, our DFT code's and VASP's sizes differed by over a quarter at 17 of 48 sites of Ni and 12 of 44 of Ir, against 4% of all others.", "At La1, La2, Ni1 and Ni2, a coarser mesh of k-points may change the gradient by up to a quarter, or by 0.04 × 10²¹ V/m² where it is small.", "Where the asymmetry is near 1, Vzz's sign and axis say little.", "The remaining notes are on the crystal's structure and ground state.", "The crystal's relaxation began in space group C2/m with 5 atoms in the primitive cell, and didn't keep that symmetry.", "The pattern of the opposed spins is in doubt, since the order that was lowest in rougher runs seems to lack a change of structure by which the ground state gained."]}, "run_times": {"this_property": ["Our DFT code, r²SCAN single point with electric field gradients, 2 runs (20 atoms, spin-polarised): 5.3 min (240 k-points) and 41 min (560 k-points) on 16 vCPUs (AMD EPYC).", "Our DFT code, r²SCAN single point (20 atoms, 256 k-points, spin-polarised): 6.7 min on 16 vCPUs (AMD EPYC).", "Together these used 14 vCPU-hours."]}}